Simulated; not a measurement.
{"formula": "Cu2HgSnSe4", "space_group": "I-42m", "property": "Seebeck coefficient against doping and temperature", "of": {"carriers": "electrons"}, "method": {"name": "Boltzmann equation at a constant relaxation time, on r²SCAN's bands with spin–orbit coupling", "program": "The DFT code and BoltzTraP2 26.3.1", "known_error": "In our tests on six undoped semimetals at 300 K, it had the wrong sign in four, and missed the measured coefficients by 9 to 177 μV/K. In our tests on 18 doped crystals with gaps under 1 eV in r²SCAN, it missed 76 measured coefficients by 24 μV/K in the median, and nine in ten by under 100."}, "notes": ["BoltzTraP2 interpolated the bands from 158 k-points that symmetry leaves distinct, and misses further points near the edges by about 1 meV.", "The undoped values hang on the gap, and the coefficient above all on the assumption that electrons and holes have the same relaxation time.", "Each mass is that of one parabolic band with as many electrons and the same conductivity or Seebeck coefficient. Those are of the electrons alone, and count the undoped crystal's own among them.", "The values without an axis are for grains of all orientations side by side.", "While one sign of carrier conducts, the coefficient depends on how the relaxation time changes with energy, and not on its length. The second set of values has scattering in proportion to the density of states, which in doped crystals missed measurements by more, nearly always falling short, and sometimes had the wrong sign.", "Doping only moves the Fermi level in the static crystal's bands, which is crude at 10²¹ per cm³. Phonon drag and polarons are left out, and whether the crystal can be so doped or so heated isn't calculated.", "The remaining notes are on the crystal's structure and ground state.", "r²SCAN puts Cu's and Ag's filled d levels too high, so such a compound's gap is typically 0.6 to 1.1 eV too narrow, and can close."], "caution": "Some of these results are doubtful; see the notes after them.", "structure": {"cell": {"a": 5.865, "c": 11.481}, "sites": [["Cu", "4d", 0, 0.5, 0.25], ["Hg", "2a", 0, 0, 0], ["Sn", "2b", 0, 0, 0.5], ["Se", "8i", 0.2426, 0.2426, 0.3582]], "relaxed_in": "r²SCAN", "starting_structure": "a measured one from the Crystallography Open Database"}, "values": {"net_doping_per_cm3": [1e+18, 1e+19, 1e+20, 1e+21], "seebeck_coefficient_microvolt_per_K": {"300 K": [-71, -93, -56, null], "600 K": [-78, -105, -104, null], "900 K": [-74, -87, -126, null]}, "seebeck_coefficient_with_scattering_by_density_of_states_microvolt_per_K": {"300 K": [-74, -25, -14, null], "600 K": [-55, -44, -20, null], "900 K": [-55, -52, -33, null]}, "seebeck_coefficient_by_axis_microvolt_per_K": {"a": {"300 K": [-70, -95, -57, null], "600 K": [-79, -108, -106, null], "900 K": [-74, -88, -128, null]}, "c": {"300 K": [-72, -89, -53, null], "600 K": [-75, -100, -100, null], "900 K": [-74, -85, -122, null]}}, "conductivity_over_relaxation_time_1e18_per_ohm_m_s": {"300 K": [0.9, 1.8, 11, null], "600 K": [2.7, 3.1, 11, null], "900 K": [5.9, 6.1, 11, null]}, "conductivity_over_relaxation_time_by_axis_1e18_per_ohm_m_s": {"a": {"300 K": [0.85, 1.7, 12, null], "600 K": [2.7, 3.1, 11, null], "900 K": [5.9, 6.2, 11, null]}, "c": {"300 K": [0.99, 1.9, 11, null], "600 K": [2.8, 3.2, 11, null], "900 K": [5.8, 6.1, 11, null]}}, "undoped_seebeck_coefficient_microvolt_per_K": {"300 K": -60, "600 K": -75, "900 K": -73}, "undoped_seebeck_coefficient_with_scattering_by_density_of_states_microvolt_per_K": {"300 K": -79, "600 K": -56, "900 K": -56}, "undoped_seebeck_coefficient_by_axis_microvolt_per_K": {"a": {"300 K": -58, "600 K": -76, "900 K": -73}, "c": {"300 K": -62, "600 K": -72, "900 K": -72}}, "undoped_conductivity_over_relaxation_time_1e18_per_ohm_m_s": {"300 K": 0.85, "600 K": 2.7, "900 K": 5.9}, "undoped_conductivity_over_relaxation_time_by_axis_1e18_per_ohm_m_s": {"a": {"300 K": 0.81, "600 K": 2.6, "900 K": 5.9}, "c": {"300 K": 0.94, "600 K": 2.8, "900 K": 5.8}}, "undoped_carriers_of_each_sign_per_cm3": {"300 K": 3.8e+18, "600 K": 1.6e+19, "900 K": 4.1e+19}, "fermi_level_above_the_conduction_band_bottom_eV": {"300 K": [0.06, 0.11, 0.29, null], "600 K": [0.1, 0.12, 0.27, null], "900 K": [0.14, 0.15, 0.25, null]}, "conductivity_mass_in_electron_masses": {"300 K": [0.15, 0.17, 0.25, null], "600 K": [0.2, 0.21, 0.26, null], "900 K": [0.25, 0.25, 0.29, null]}, "seebeck_mass_in_electron_masses": {"300 K": [0.14, 0.17, 0.41, null], "600 K": [0.26, 0.27, 0.41, null], "900 K": [0.37, 0.37, 0.44, null]}, "highest_power_factor_over_relaxation_time_1e10_W_per_m_K2_s": {"300 K": 3.6, "600 K": 12, "900 K": 22}, "doping_at_that_power_factor_per_cm3": {"300 K": 8e+19, "600 K": 2e+20, "900 K": 3e+20}, "seebeck_coefficient_at_that_power_factor_microvolt_per_K": {"300 K": -63, "600 K": -89, "900 K": -100}, "with_a_coefficient_of_at_least_100_microvolt_per_K": {"highest_power_factor_over_relaxation_time_1e10_W_per_m_K2_s": {"600 K": 12}, "doping_at_that_power_factor_per_cm3": {"600 K": 1e+20}, "seebeck_coefficient_at_that_power_factor_microvolt_per_K": {"600 K": -101}}, "gap_of_these_bands_eV": 0.0}, "ground_state": {"method": "r²SCAN", "program": "dft", "energy_above_hull_meV_per_atom": 0, "magnetic_order": "none"}, "notes_on_the_results": {"notes": ["The undoped crystal's own electrons and holes change the coefficient by 10 μV/K or more up to 10¹⁸ per cm³ at 300 K, up to 10¹⁹ at 600 K and up to 10²⁰ at 900 K, and the second set's often at heavier doping and lower temperature too. Those values hang on the gap, and on giving electrons and holes the same relaxation time. r²SCAN can close a real gap.", "The bands have next to no gap or overlap, against a gap or overlap of under 0.05 eV without spin–orbit coupling. A narrow gap or an overlap can change much with the method, and these results with it.", "Within 0.3 eV of their bottom, the conduction bands have minima at Γ (one valley) and at the zone-boundary point k = (0.5, 0.5, 0) (2 valleys, 0.16 eV higher). Here k is in the reciprocal axes of the conventional cell. Valleys with a barrier of under 15 meV between them count as one.", "If the real crystal has a gap, even HSE06 may leave it too narrow or closed, since the structure was relaxed without one, which can move the bonds that set it.", "A null Seebeck coefficient at one doping is where the Fermi level would lie over 0.5 eV beyond the gap, which wasn't calculated.", "The highest power factor is sought among the dopings of 10¹⁷ to 10²¹ per cm³ that give the coefficient the carriers' own sign, and leave the Fermi level within 0.5 eV of the gap. At 300 and 600 K its coefficient is under 100 μV/K in size, so the carriers' own conduction of heat would leave a poor thermoelectric."]}, "run_times": {"this_property": ["r²SCAN+SOC single point with band energies, 4 runs (8 atoms, 245 k-points): from 73 s (bands at 12 k-points) to 2.1 min (bands at 63 k-points) on 16 vCPUs (AMD EPYC), summing to 6.1 min.", "BoltzTraP2, band interpolation and Boltzmann transport (8 atoms, 12 bands, 158 irreducible k-points): 9 s on 4 vCPUs (Intel Xeon).", "BoltzTraP2, band interpolation and search for valleys (8 atoms, 12 bands, 158 irreducible k-points): 10 s on 4 vCPUs (Intel Xeon).", "Together these used 98 vCPU-minutes."]}}